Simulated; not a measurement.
{"formula": "Tl3La2US6", "space_group": "C2/m", "property": "effective masses", "method": {"name": "r²SCAN+rVV10 without spin–orbit coupling or phonons, as the bare bands' conductivity masses, averaged over each edge's carriers at 300 K", "program": "The DFT code and BoltzTraP2 26.3.1", "known_error": "We have no test on magnets or on bands as narrow as its holes', whose masses depend strongly on the functional, and whose real carriers often hop as small polarons."}, "notes": ["A carrier's mass is the harmonic mean over directions.", "The distance to the next band is the least at one k-point, among the states within 0.1 eV of the edge.", "The masses are averaged over magnetic domains.", "The moments are held in their order, which a real crystal may have lost at 300 K. Another order, even of nearly the same energy, can halve or double a heavy mass.", "In reality an actinide's 5f bands are much changed by spin–orbit coupling and by correlation, which are left out, so the figures for any edge that is made of them are only a rough guide.", "The remaining notes are on the crystal's structure and ground state.", "A partly filled 5f shell has several states in r²SCAN, and a calculation can end in one that is up to 0.1 eV per atom above the lowest, with another gap and another ranking of the magnetic orders.", "The ground state's moments on uranium are the spins alone, without the orbital moments that spin–orbit coupling brings. The real moments on uranium, and their order, may be quite different, or they may vanish.", "r²SCAN puts the filled 5f levels of uranium too high and the empty ones too low, so the real gap may be much wider than r²SCAN's.", "With spin–orbit coupling a gap in r²SCAN+rVV10 is usually too narrow, so it needn't be nearer the real one than the gap without.", "r²SCAN+rVV10 can choose the wrong magnetic order, or give one to a crystal that really has none."], "caution": "Some of these results are doubtful; see the notes after them.", "values": {"electron_mass_mₑ": 1.6, "electron_masses_by_direction_mₑ": {"at 2° from the normal to the bc plane": 1.0, "along b": 1.8, "at 2° from c": 3.0}, "electron_density_of_states_mass_mₑ": 2.3, "effective_density_of_conduction_states_at_300_K_per_cm3": 8.7e+19, "distance_to_the_next_conduction_band_of_its_spin_eV": 0.02, "hole_mass_mₑ": 10, "hole_masses_by_direction_mₑ": {"along b": 7.2, "at 2° from the normal to the bc plane": 8.8, "at 2° from c": 27}, "hole_density_of_states_mass_mₑ": 9.5, "effective_density_of_valence_states_at_300_K_per_cm3": 7.3e+20, "distance_to_the_next_valence_band_of_its_spin_eV": 0.0}, "structure": {"cell": {"a": 7.29, "b": 12.625, "c": 7.765, "beta": 108.19}, "sites": [["Tl", "2a", 0, 0, 0], ["Tl", "4g", 0, 0.3327, 0], ["La", "4h", 0, 0.1667, 0.5], ["U", "2d", 0, 0.5, 0.5], ["S", "4i", 0.2447, 0, 0.708], ["S", "8j", 0.2312, 0.3376, 0.7058]], "relaxed_in": "r²SCAN+rVV10", "starting_structure": "a calculated one from the Alexandria database"}, "ground_state": {"method": "r²SCAN+rVV10", "program": "dft", "energy_above_hull_meV_per_atom": 58, "magnetic_order": "antiferromagnetic", "kind_of_order_is_decided_in_this_method": false}, "notes_on_the_results": {"notes": ["The gap of these bands, 0.74 eV, is well under HSE06's, 1.47, so their edges may be other states than the real ones, or have other shapes.", "The magnetic cell is twice as large as the crystal's primitive cell. That folds the bands, so the next band can be the same one, brought from another wavevector.", "The remaining notes are on the crystal's structure and ground state.", "The magnetic order is undecided, since the lowest states are too close to rank with confidence.", "The gap depends on the order: in r²SCAN+rVV10 and on the same k-points, another state, with a net moment of 3.0 μB per formula unit, has a gap that is 0.10 eV narrower."]}, "run_times": {"this_property": ["r²SCAN+rVV10 single point with band energies, 6 runs (24 atoms, 72 k-points, spin-polarised): from 79 s (bands at 1 k-point) to 4.4 min (bands at 320 k-points) on 16 vCPUs (Intel Xeon), summing to 20 min.", "BoltzTraP2, band interpolation and Boltzmann transport (24 atoms, 22 bands, 539 irreducible k-points): 7 s on 4 vCPUs (Intel Xeon).", "Together these used 5.2 vCPU-hours."]}}